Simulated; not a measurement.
{"formula": "ZrTiN2", "space_group": "R-3m", "property": "surface energy and work function", "of": {"face": "(0 0 0 1)", "termination": "half a plane of Ti, with N at 1.19 Å beneath it as cut"}, "method": {"name": "r²SCAN on a slab", "program": "dft", "known_error": "In our r²SCAN tests, work functions were 0.2 eV too low on average and up to 0.7 (37 faces of 16 crystals), and five elements' mean surface energies within 21% of measurement; compounds' are untested."}, "notes": ["The surface stress is rough: in our test on one face of a metal, it went from 0.8 to 1.9 N/m with the mesh and the thickness.", "The cut leaves half of one plane on each side, and a face that ends in a whole plane can have very different values.", "The cut breaks 35.4 Ti–N (2.16 Å), 35.4 Zr–Ti (3.12 Å) and 23.6 Ti–Ti (3.13 Å) bonds per nm², for the two new faces together.", "The slab is bare and stoichiometric. A learned potential (PET-OMat) chose its cut and starting positions, from which r²SCAN relaxed it. A reconstruction may have been missed, and no other thickness was tried."], "caution": "The crystal's structure or ground state is in some doubt; see the notes after the results.", "structure": {"cell": {"a": 3.129, "c": 15.261}, "sites": [["Zr", "3a", 0, 0, 0], ["Ti", "3b", 0, 0, 0.5], ["N", "6c", 0, 0, 0.2445]], "relaxed_in": "r²SCAN", "starting_structure": "a calculated one from the Materials Project", "slab": {"atoms": 24, "thickness_A": 15.3, "surface_cell": {"a": 3.13, "b": 5.42, "gamma": 90.0}}}, "values": {"surface_energy_J_per_m2": 3.0, "work_function_eV": 3.67, "tensile_surface_stress_averaged_over_directions_N_per_m": -2.2, "outer_atoms_move_out_from_slab_middle_A": {"Ti": -0.3}}, "ground_state": {"method": "r²SCAN", "program": "dft", "energy_above_hull_meV_per_atom": 60, "magnetic_order": "none"}, "notes_on_the_results": {"notes": ["Another cut of this face gives 3.07 J/m².", "The remaining notes are on the crystal's structure and ground state.", "Learned potentials relaxed some other structures of this formula and put them higher, and DFT didn't calculate them, so one may still be lower."]}, "run_times": {"this_property": ["The learned potential PET-OMat, first guess at the structure, which DFT may not use (4 atoms): 10 s on 4 vCPUs (AMD EPYC).", "The learned potential PET-OMat, screening and relaxations of candidate slabs, 3 runs (at most 112 atoms): from 27 s (1 face) to 56 s (12 faces) on 16 vCPUs (Intel Xeon), summing to 1.9 min.", "r²SCAN relaxation in a fixed cell (28 atoms, 72 k-points, cell with vacuum, 6 steps): 25 s on 16 vCPUs (AMD EPYC).", "r²SCAN single point (28 atoms, 162 k-points, cell with vacuum): 21 s on 16 vCPUs (AMD EPYC).", "r²SCAN single point (4 atoms, 4,860 k-points): 37 s on 4 vCPUs (Intel Xeon 6975P-C).", "r²SCAN relaxation in a fixed cell, 5 runs (cell with vacuum, 6 steps): from 28 s (24 atoms, 84 k-points) to 2.0 min (48 atoms, 42 k-points) on 16 vCPUs, summing to 6.1 min.", "r²SCAN single point, 7 runs: from 22 s (8 atoms, 2,340 k-points) to 98 s (24 atoms, 198 k-points, cell with vacuum) on 16 vCPUs, summing to 6.0 min.", "r²SCAN single point (4 atoms, 4,950 k-points): 63 s on 4 vCPUs (Intel Xeon).", "Together these used 4.1 vCPU-hours.", "These runs were for 6 cuts of its faces together."]}}